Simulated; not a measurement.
{"material": "Fm-3m Ni(110) on R-3c GaF₃(10-14)", "family": "metals on semiconductors and insulators", "design": {"substrate": "GaF3", "film": "Ni", "fit": 1}, "method": "One abrupt interface between two stoichiometric slabs in vacuum, at 0 K, with the film strained to the substrate. Indices are on the axes of each space group's standard setting. Each crystal was relaxed beforehand in r²SCAN+rVV10 in VASP. The learned potential PET-MAD ranked its faces and endings, and with D3 chose the arrangement, and but for magnetic metals and some other magnets set the film's thinning and inner displacements and each slab's far face, which DFT holds as they are. r²SCAN+rVV10 in our DFT code (PAW, 480 eV, dipole correction) relaxed up to 6 Å on each side of the interface, and the same atoms of each slab alone, for up to three pairs of endings. The values are those of the pair with the highest work of separation less the cost of its two cuts, which is the potential's less what the bare slabs gain in DFT. Band edges are those of the unstrained bulk crystals in HSE06, plus any spin–orbit shift from r²SCAN in VASP, lined up by the atoms' potentials in each slab's middle, and followed to the interface along any field there.", "check_against_measurements": {"summary": "The barriers were compared with published measurements on 249 pairs, whatever face was measured and with a pair's two barriers related by its measured gap, and were 0.45 eV off for electrons and 0.53 for holes (root mean square), with the largest misses on wide gaps. Their differences between two substrates under one metal beat predicting none, though for electrons only narrowly without the gaps of over 5 eV, but those between two metals on one substrate didn't: they were 0.44 eV off against 0.38, though 70% of those measured at 0.2 eV or more had the right sign. The works were compared with those of 62 pairs, mostly from liquid drops on ceramics or glass and then raised by 28% (the median by which the solid metals' calculated surface energies exceed their liquids' measured surface tensions), and were 0.76 J/m² too high on average, most of all on nitrides, SiC and diamond, and their differences were worse than predicting none (1.04 against 0.54 J/m²). The dipole is unchecked. Where two metals' barriers were calculated to differ by 0.65 eV or more, the measured difference was typically a third of that, so a ranking of metals is the calculation's, and may not hold in real contacts. The 25 electron barriers that were calculated at 0.6 eV or less, with 1.5 eV or more for holes, were 0.5 eV too low on average. About a fifth of the library was added after this comparison: most of its magnets, ordered alloys and semimetals, every crystal of over 24 atoms, and those with Pr, Nd or a noble gas. Eleven electron barriers with those metals, seven of them Cr's, were then 0.77 eV off, or 0.43 without Cr on BN, which was 2.2 eV too low. Three more were stopped unfinished.", "properties": {"electron barrier": {"bar": "missed, with an error in a change of substrate of 0.63 eV, against a bar of 0.40 and 1.31 for predicting no change", "least_change_taken_as_resolved": "0.65 eV"}, "hole barrier": {"bar": "missed, with an error in a change of substrate of 0.80 eV, against a bar of 0.40 and 1.71 for predicting no change", "least_change_taken_as_resolved": "0.8 eV"}}, "failed": {"a barrier's change between two metals on one substrate": "an error of 0.44 eV, against a bar of 0.40 and 0.38 for predicting no change", "work of separation": "an error in a change of 1.04 J/m², against a bar of 0.45 and 0.54 for predicting no change"}}, "known_limit": "Against measurements of liquid metals on crystals with a gap, this method's works of separation did worse than predicting no change. They are those of ideal, clean faces, and can be many times the measured ones, above all on diamond, SiC and nitrides. Our DFT code often warns that a k-mesh, which is shifted off Γ, lacks the crystal's symmetry. For 107 bulk crystals with that warning, the HSE06 gaps were within 0.1 eV of VASP's. Its effect on the slabs is untested.", "warnings": ["Nothing tests how far the two crystals would react in time, or whether this interface could be grown. Other faces, endings or oxygen contents can give very different values."], "caution": "Some of these results are doubtful; see the notes after them.", "substrate": {"formula": "GaF3", "space_group": "R-3c", "lattice_lengths_A": [4.829, 4.829, 13.186], "face": "(10-14)", "cells_in_the_ending": 1, "outer_planes_before_relaxing": "F₂, Ga₂F₂ at 0.9 Å, F₂ at 1.9 Å, F₂ at 2.6 Å", "on_the_relaxed_bare_face": "each element's outermost atom lies at a depth of 0.0 Å for F and 1.5 Å for Ga", "hse06_gap_eV": 7.76, "r2scan_rvv10_gap_without_spin_orbit_coupling_eV": 6.19, "spin_orbit_coupling_included": true, "bare_ionisation_energy_eV": 13.69, "bare_electron_affinity_eV": 5.93}, "film": {"formula": "Ni", "space_group": "Fm-3m", "lattice_lengths_A": [3.469, 3.469, 3.469], "face": "(110)", "cells_in_the_ending": 1, "outer_planes_before_relaxing": "Ni, Ni at 1.2 Å, Ni at 2.5 Å", "note": "The lattice lengths are the unstrained crystal's, and the bare levels the strained film's.", "bare_work_function_eV": 4.37}, "fit": "4 cells of Ni(110) on 1 of GaF₃(10-14), with [1-10] along [1-210], in 34.3 Å² and 96 atoms; the film is strained by +2.3% and −1.6% in the plane and −0.4% along its normal", "values": {"electron_barrier_eV": 2.08, "hole_barrier_eV": 5.69, "work_of_separation_J_per_m2": 1.03, "shortest_distance_across_A": 1.89, "interface_dipole_eV": -3.63}, "standard_errors": {}, "definitions": {"electron_barrier_eV": "The substrate's conduction edge less the Fermi level.", "hole_barrier_eV": "The Fermi level less the substrate's valence edge.", "work_of_separation_J_per_m2": "The energy to part the interface into two relaxed slabs, with the film still strained.", "shortest_distance_across_A": "The shortest distance between an atom of the substrate and one of the film.", "interface_dipole_eV": "How far joining raises the film's levels against the substrate's, from where a common vacuum level puts them."}, "search": ["the learned potential PET-MAD, with D3's dispersion, relaxed 32 placings, and has a work of separation of 1.23 J/m² for this one", "GaF₃ ends, before relaxing and in one cell of its face, in F₂, Ga₂F₂ at 0.9 Å, F₂ at 1.9 Å, F₂ at 2.6 Å", "in the search, ferromagnetic Ni kept its bulk's structure throughout"], "other_endings": [], "bonding": "shortest distance across 1.89 Å (Ni–F, the film's atom first); contacts within 1.17 times their covalent radii and 0.7 Å of both atoms' shortest: Ni–F 8.7 per nm² at 1.89–2.07 Å, Ni–Ga 5.8 per nm² at 2.54–2.57 Å", "structure": {"cell_A": [[4.829, 0.0, 0.0], [0.0, 7.1, 0.0], [0.0, 0.0, 44.8]], "symbols": "F F Ga Ga F F F F F F Ga Ga F F F F F F Ga Ga F F F F F F Ga Ga F F F F F F Ga Ga F F F F F F Ga Ga F F F F F F Ga Ga F F F F Ni Ni Ni Ni Ni Ni Ni Ni Ni Ni Ni Ni Ni Ni Ni Ni Ni Ni Ni Ni Ni Ni Ni Ni Ni Ni Ni Ni Ni Ni Ni Ni Ni Ni Ni Ni Ni Ni Ni Ni", "substrate_atoms": 56, "positions_from_the_learned_potential_A": [[0.88, 5.49, 7.22], [3.91, 1.96, 7.26], [4.78, 1.6, 8.71], [0.05, 5.15, 8.7], [0.67, 3.36, 8.81], [4.18, 6.91, 8.81], [3.3, 4.6, 9.55], [1.54, 1.05, 9.55], [3.9, 1.95, 10.33], [0.94, 5.5, 10.32], [2.44, 4.88, 11.25], [2.39, 1.33, 11.25], [3.06, 6.67, 11.27], [1.77, 3.12, 11.27], [0.86, 0.76, 12.18], [3.97, 4.31, 12.17], [1.54, 5.19, 12.89], [3.29, 1.64, 12.89], [0.0, 1.06, 13.83], [0.0, 4.61, 13.83], [0.66, 2.84, 13.83], [4.17, 6.39, 13.83], [3.29, 4.03, 14.77], [1.54, 0.48, 14.77], [3.95, 1.38, 15.48], [0.88, 4.93, 15.48], [2.41, 4.35, 16.42], [2.41, 0.8, 16.42], [3.07, 6.12, 16.42], [1.76, 2.57, 16.42], [0.88, 0.22, 17.36], [3.95, 3.77, 17.36], [1.54, 4.66, 18.07], [3.29, 1.11, 18.07], [0.0, 0.53, 19.01], [-0.0, 4.08, 19.01], [0.66, 2.31, 19.01], [4.17, 5.86, 19.01], [3.29, 3.51, 19.97], [1.53, 7.06, 19.98], [3.96, 0.84, 20.68], [0.88, 4.39, 20.67], [2.41, 3.82, 21.59], [2.42, 0.27, 21.59], [3.06, 5.6, 21.65], [1.78, 2.04, 21.67], [0.89, 6.78, 22.56], [4.0, 3.26, 22.49], [1.51, 4.14, 23.26], [3.31, 0.57, 23.28], [0.0, 7.08, 24.17], [4.81, 3.52, 24.16], [0.69, 1.74, 24.25], [4.15, 5.31, 24.24], [3.14, 2.84, 24.81], [1.71, 6.5, 25.06], [4.18, 1.58, 37.58], [2.98, 3.35, 36.35], [4.18, 1.58, 35.13], [2.98, 6.9, 33.91], [4.18, 1.58, 32.69], [2.98, 3.35, 31.47], [4.18, 1.58, 30.25], [2.98, 3.35, 29.03], [4.18, 1.58, 27.81], [2.98, 3.35, 26.58], [4.18, 5.13, 37.58], [2.98, 6.9, 36.35], [4.18, 5.13, 35.13], [2.98, 3.35, 33.91], [4.18, 5.13, 32.69], [2.98, 6.9, 31.47], [4.18, 5.13, 30.25], [2.98, 6.9, 29.03], [4.18, 5.13, 27.81], [2.98, 6.9, 26.58], [1.77, 1.58, 37.58], [0.56, 3.35, 36.35], [1.77, 1.58, 35.13], [0.56, 6.9, 33.91], [1.77, 1.58, 32.69], [0.56, 3.35, 31.47], [1.77, 1.58, 30.25], [0.56, 3.35, 29.03], [1.77, 1.58, 27.81], [0.56, 3.35, 26.58], [1.77, 5.13, 37.58], [0.56, 6.9, 36.35], [1.77, 5.13, 35.13], [0.56, 3.35, 33.91], [1.77, 5.13, 32.69], [0.56, 6.9, 31.47], [1.77, 5.13, 30.25], [0.56, 6.9, 29.03], [1.77, 5.13, 27.81], [0.56, 6.9, 26.58]], "relaxed_positions_A": [[0.88, 5.49, 7.22], [3.91, 1.96, 7.26], [4.78, 1.6, 8.71], [0.05, 5.15, 8.7], [0.67, 3.36, 8.81], [4.18, 6.91, 8.81], [3.3, 4.6, 9.55], [1.54, 1.05, 9.55], [3.9, 1.95, 10.33], [0.94, 5.5, 10.32], [2.44, 4.88, 11.25], [2.39, 1.33, 11.25], [3.06, 6.67, 11.27], [1.77, 3.12, 11.27], [0.86, 0.76, 12.18], [3.97, 4.31, 12.17], [1.54, 5.19, 12.89], [3.29, 1.64, 12.89], [0.0, 1.06, 13.83], [0.0, 4.61, 13.83], [0.66, 2.84, 13.83], [4.17, 6.39, 13.83], [3.29, 4.03, 14.77], [1.54, 0.48, 14.77], [3.95, 1.38, 15.48], [0.88, 4.93, 15.48], [2.41, 4.35, 16.42], [2.41, 0.8, 16.42], [3.07, 6.12, 16.42], [1.76, 2.57, 16.42], [0.88, 0.22, 17.36], [3.95, 3.77, 17.36], [1.54, 4.66, 18.07], [3.29, 1.11, 18.07], [0.0, 0.53, 19.01], [0.0, 4.08, 19.01], [0.66, 2.31, 19.01], [4.17, 5.86, 19.01], [3.3, 3.52, 19.96], [1.54, 7.06, 19.94], [3.95, 0.85, 20.65], [0.9, 4.4, 20.64], [2.42, 3.84, 21.6], [2.41, 0.28, 21.58], [3.06, 5.62, 21.61], [1.78, 2.05, 21.61], [0.87, 6.81, 22.51], [3.99, 3.29, 22.48], [1.49, 4.16, 23.23], [3.29, 0.58, 23.23], [-0.0, 7.1, 24.15], [4.8, 3.53, 24.2], [0.68, 1.75, 24.18], [4.14, 5.35, 24.19], [3.14, 2.84, 24.81], [1.66, 6.51, 25.02], [4.2, 1.57, 37.55], [2.99, 3.35, 36.33], [4.2, 1.57, 35.11], [2.99, 6.9, 33.89], [4.2, 1.57, 32.66], [2.99, 3.35, 31.46], [4.2, 1.56, 30.24], [2.99, 3.33, 29.02], [4.2, 1.57, 27.76], [2.98, 3.36, 26.63], [4.2, 5.12, 37.55], [2.99, 6.9, 36.33], [4.2, 5.12, 35.11], [2.99, 3.35, 33.89], [4.2, 5.12, 32.66], [2.99, 6.9, 31.45], [4.19, 5.12, 30.23], [2.99, 6.9, 28.99], [4.21, 5.11, 27.79], [2.99, 6.89, 26.56], [1.78, 1.57, 37.55], [0.57, 3.35, 36.33], [1.78, 1.57, 35.11], [0.57, 6.9, 33.89], [1.78, 1.57, 32.66], [0.57, 3.35, 31.46], [1.78, 1.57, 30.24], [0.57, 3.35, 29.05], [1.79, 1.59, 27.8], [0.59, 3.37, 26.65], [1.78, 5.12, 37.55], [0.57, 6.9, 36.33], [1.78, 5.12, 35.11], [0.57, 3.35, 33.89], [1.78, 5.12, 32.66], [0.57, 6.9, 31.45], [1.78, 5.12, 30.24], [0.57, 6.91, 29.02], [1.79, 5.12, 27.83], [0.57, 6.9, 26.65]], "largest_force_eV_per_A": 0.071}, "notes_on_the_results": {"warnings": ["The calculated cell of GaF₃ differs in shape from its measured one by over 5%, so the fit and the strains may not be the real crystal's."]}, "run_times": ["structure search with the learned potential PET-MAD and D3 (96 atoms): 342 s on 16 vCPUs (AMD EPYC).", "r²SCAN+rVV10 potentials and edges of a bulk crystal in our DFT code (8 atoms): 7 s on 16 vCPUs (AMD EPYC).", "HSE06 band edges of a bulk crystal in our DFT code (8 atoms): 15 s on 16 vCPUs (Intel Xeon).", "r²SCAN+rVV10 relaxation of a slab in our DFT code, 3 runs (40 to 96 atoms): 33 to 1,326 s each on 16 vCPUs (AMD EPYC).", "r²SCAN+rVV10 single point of a slab in our DFT code (96 atoms): 2,009 s on 60 vCPUs (Intel Xeon).", "r²SCAN+rVV10 single point of a slab in our DFT code, 2 runs (40 to 56 atoms): 92 to 698 s each on 16 vCPUs (Intel Xeon)."]}